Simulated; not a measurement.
{"formula": "Sc4AuGeC2", "space_group": "P-6m2", "property": "Mössbauer parameters", "of": {"nucleus": "197Au"}, "method": {"name": "r²SCAN", "program": "dft", "known_error": "Those of linear gold(I) were 11 to 38% too small, and those of square-planar gold(III) up to 1.9 mm/s off, most of all where the measured one is near zero. These runs use the DFT code's usual PAW data, as the ground state did."}, "notes": ["The hyperfine field rests on the calculated magnetic order, leaves out its orbital and dipolar parts, which can be as large, and isn't given as a value. It has hardly been tested at this nucleus, and may be several times off.", "Spin–orbit coupling is left out, which can move the gradients at and beside Au. In our tests it moved some heavy elements' by next to nothing, and Bi's in Bi₂Se₃ by over half.", "The gradients are those of the magnetic state, whose order, uneven filling of the orbitals or slight distortion can give a site a gradient or an asymmetry that the structure's symmetry forbids.", "The line was fitted to shifts from −1.47 to +2.45 mm/s, so one outside that range may be further off."], "caution": "The crystal's structure or ground state is in some doubt; see the notes after the results.", "structure": {"cell": {"a": 3.362, "c": 13.641}, "sites": [["Sc", "2g", 0, 0, 0.3386], ["Sc", "2h", "1/3", "2/3", 0.1599], ["Au", "1a", 0, 0, 0], ["Ge", "1d", "1/3", "2/3", 0.5], ["C", "2i", "2/3", "1/3", 0.2466]], "relaxed_in": "r²SCAN", "starting_structure": "a calculated one from the Open Quantum Materials Database"}, "values": {"sites": {"Au": {"isomer_shift_mm_per_s": null, "quadrupole_splitting_mm_per_s": 0.53, "Vzz_1e21_V_per_m2": 4.95, "asymmetry": 0, "Vzz_axis": "along c", "contact_hyperfine_field_T": null}}}, "ground_state": {"method": "r²SCAN", "program": "dft", "energy_above_hull_meV_per_atom": 55, "magnetic_order": "ferromagnetic", "kind_of_order_is_decided_in_this_method": false}, "notes_on_the_results": {"notes": ["The parameters are for atoms at rest. Velocities are for the γ ray of 77.3 keV. The splitting has the sign of eQVzz, for the ground level's tabulated quadrupole moment Q of +547 mb (Stone, IAEA, INDC(NDS)-0833, 2021).", "At Au the isomer shift comes out as +7.41 mm/s.", "At Au the calculation gives a contact hyperfine field of −23.8 T, counted as positive along the crystal's net spin moment.", "By Löwdin's projections in the DFT code, Au's d orbitals hold 9.70 electrons, and dxy + dx²−y² − (dxz + dyz)/2 − dz² is +0.05, with z along the axis of Vzz. These counts move charge from anions to cations, so they compare only between sites with like neighbours, and to about 0.03 electron. A positive imbalance makes Vzz more positive, but uneven p orbitals, which aren't counted, often outweigh it.", "The isomer shift is against a source in Pt, from the density at the nucleus by a straight line that is fitted to the measured shifts of 12 sites. It misses those by nearly a fifth of their range, so the shift isn't given as a value.", "The remaining notes are on the crystal's structure and ground state.", "The magnetic order is undecided, since a rougher run with opposed spins, which are slight within the atomic spheres, ended near or below parallel spins and wasn't followed up. DFT often gives a metal weak moments that the real one lacks, so this one's may not be real."]}, "run_times": {"this_property": ["r²SCAN single point with electric field gradients (8 atoms, 3,456 k-points, spin-polarised): 10 min on 4 vCPUs (Intel Xeon).", "r²SCAN single point with electric field gradients on a coarser k-mesh as a check (8 atoms, 1,805 k-points, spin-polarised): 2.0 min on 4 vCPUs (Intel Xeon).", "r²SCAN single point (8 atoms, 900 k-points, spin-polarised): 93 s on 4 vCPUs (AMD EPYC).", "Together these used 54 vCPU-minutes."]}}